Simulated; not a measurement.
{"formula": "C7H16AgN3O4", "space_group": "P-1", "property": "Bader charges", "method": {"name": "r²SCAN+rVV10, with Bader's analysis of the density", "program": "our DFT code", "known_error": "In our tests on over 100 crystals, our DFT code's and VASP's mean charges of an element differed by 0.01 e in the median, and by about 0.3 e at most, in perchlorates, where our DFT code's match a calculation with all the electrons."}, "notes": ["Sites are numbered by element in the order of the structure's list, and are given only where an element's atoms differ by 0.05 e or more.", "A Bader charge is not an oxidation state: in a salt it's usually smaller, and in an alloy it also counts how the atoms share the space.", "Our own script averages the atoms' charges, and gives any maximum of the density on a bond between two like atoms of a non-metal or metalloid to those atoms.", "The remaining notes are on the crystal's structure and ground state.", "r²SCAN+rVV10 puts Cu's and Ag's filled d levels too high, so such a compound's gap is typically 0.6 to 1.1 eV too narrow, and can close."], "values": {"mean_charges_e": {"Ag": 0.51, "C": 0.23, "O": -0.73, "N": -0.45, "H": 0.13}, "charges_of_unlike_sites_e": {"C1": -0.01, "C2": 0.34, "C3": -0.02, "C4": 0.36, "C5": 0.5, "C6": 0.46, "C7": 0.0, "O1": -0.59, "O2": -0.6, "O3": -0.58, "O4": -1.13, "N1": -1.11, "N2": 0.87, "N3": -1.11, "H1": -0.02, "H2": 0.02, "H3": 0.05, "H4": 0.04, "H5": 0.03, "H6": 0.44, "H7": 0.04, "H8": 0.03, "H9": 0.46, "H10": 0.42, "H11": 0.01, "H12": 0.46, "H13": 0.06, "H14": 0.01, "H15": 0.03, "H16": 0.03}, "mean_basin_volumes_Å3": {"Ag": 24.3, "C": 7.2, "O": 14.8, "N": 10.0, "H": 5.2}}, "structure": {"cell": {"a": 7.242, "b": 8.474, "c": 8.77, "alpha": 110.83, "beta": 99.31, "gamma": 92.28}, "sites": [["Ag", "2i", 0.2491, 0.457, 0.2173], ["C", "2i", 0.0127, 0.2518, 0.8138], ["C", "2i", 0.0401, 0.7609, 0.3658], ["C", "2i", 0.1018, 0.3466, 0.5917], ["C", "2i", 0.2136, 0.211, 0.852], ["C", "2i", 0.3053, 0.3167, 0.6408], ["C", "2i", 0.3339, 0.1217, 0.3746], ["C", "2i", 0.3494, 0.3328, 0.821], ["O", "2i", 0.0797, 0.8293, 0.8322], ["O", "2i", 0.3297, 0.7225, 0.7473], ["O", "2i", 0.3388, 0.8623, 0.0096], ["O", "2i", 0.351, 0.1519, 0.5464], ["N", "2i", 0.2284, 0.7023, 0.3961], ["N", "2i", 0.2488, 0.8049, 0.8633], ["N", "2i", 0.2614, 0.2208, 0.0258], ["H", "2i", 0.0036, 0.3835, 0.8956], ["H", "2i", 0.047, 0.894, 0.4482], ["H", "2i", 0.0863, 0.8292, 0.1571], ["H", "2i", 0.0675, 0.3262, 0.4595], ["H", "2i", 0.0897, 0.481, 0.6602], ["H", "2i", 0.1721, 0.1333, 0.0406], ["H", "2i", 0.1868, 0.0958, 0.3112], ["H", "2i", 0.2264, 0.0812, 0.7698], ["H", "2i", 0.2544, 0.7038, 0.5153], ["H", "2i", 0.331, 0.7866, 0.3927], ["H", "2i", 0.3362, 0.4636, 0.9006], ["H", "2i", 0.3945, 0.1861, 0.0445], ["H", "2i", 0.4097, 0.013, 0.3211], ["H", "2i", 0.3968, 0.4123, 0.6213], ["H", "2i", 0.3986, 0.2313, 0.356], ["H", "2i", 0.4943, 0.3065, 0.8526]], "relaxed_in": "r²SCAN+rVV10", "starting_structure": "a measured one from the Crystallography Open Database"}, "ground_state": {"method": "r²SCAN+rVV10", "program": "our DFT code", "energy_above_hull_meV_per_atom": 281, "magnetic_order": "none"}, "notes_on_the_results": {"notes": ["The remaining notes are on the crystal's structure and ground state.", "Its volume ends 6% smaller than in the measured structure from which it began. The calculation leaves out thermal and zero-point expansion."]}, "run_times": {"this_property": ["Our DFT code, r²SCAN+rVV10 single point with Bader charges (62 atoms, 96 k-points): 36 s on 16 vCPUs (AMD EPYC)."]}}